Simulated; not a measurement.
{"formula": "Rb3Tm2Cu4Br13", "space_group": "Pn-3", "property": "surface energy and band edges", "of": {"face": "(2 2 1)", "terminations": ["Br (out of 3 Br), with Br (out of Tm2Br2) at 0.19 Å, 2 Br (out of 3 Br) at 0.40 Å, Br at 1.02 Å, 2 Rb (out of Rb3Br) at 1.11 Å, Br at 1.20 Å, Cu (out of 4 Cu) at 1.53 Å, 2 Br (out of 3 Br) at 1.82 Å, Tm2Br (out of Tm2Br2) at 2.02 Å, Br (out of 3 Br) at 2.22 Å, 3 Cu (out of 4 Cu) at 2.45 Å and Br at 2.63 Å beneath it as cut", "Cu (out of 4 Cu), with 2 Br (out of 3 Br) at 0.29 Å, Br (out of Tm2Br2) at 0.50 Å, Br (out of 3 Br) at 0.69 Å, 3 Cu (out of 4 Cu) at 0.92 Å, Br at 1.09 Å, RbBr (out of Rb3Br) at 1.39 Å, Br at 1.69 Å, Br (out of 3 Br) at 2.10 Å, Tm2Br (out of Tm2Br2) at 2.30 Å, 2 Br (out of 3 Br) at 2.49 Å and Br at 2.91 Å beneath it as cut"]}, "method": {"name": "r²SCAN+rVV10 on a slab", "program": "our DFT code"}, "notes": ["The cut isn't flat, but goes round some atoms.", "The cut breaks 10.1 Rb–Br (3.53 to 4.17 Å) and 3.4 Cu–Br (2.43 Å) bonds per nm², for the two new faces together.", "The slab's two sides differ, so its energy and stress are their means, and any pair of numbers is in the order of the terminations.", "The slab is bare and stoichiometric. A learned potential (PET-OMat) chose its cut.", "The remaining notes are on the crystal's structure and ground state.", "Tm is calculated as trivalent, with its 4f electrons held in the core, so their moment and levels are left out. Its PAW file is pslibrary's, regenerated with an added f projector that was set by agreement with VASP.", "r²SCAN+rVV10 puts Cu's and Ag's filled d levels too high, so such a compound's gap is typically 1 to 2 eV too narrow, and can close."], "caution": "Some of these results are doubtful; see the notes after them.", "structure": {"origin_choice": 2, "cell": {"a": 10.889}, "sites": [["Rb", "6d", 0.25, 0.75, 0.75], ["Tm", "4b", 0, 0, 0], ["Cu", "8e", 0.3781, 0.3781, 0.3781], ["Br", "2a", 0.25, 0.25, 0.25], ["Br", "24h", 0.0146, 0.2503, 0.9733]], "relaxed_in": "r²SCAN+rVV10", "starting_structure": "a measured one from the Crystallography Open Database", "slab": {"atoms": 220, "thickness_A": 18.1, "surface_cell": {"a": 15.4, "b": 24.35, "gamma": 71.6}}}, "values": {"mean_surface_energy_J_per_m2": null, "ionisation_energy_eV": null, "electron_affinity_eV": null}, "ground_state": {"method": "r²SCAN+rVV10", "program": "our DFT code", "energy_above_hull_meV_per_atom": 10, "magnetic_order_without_4f_moments": "none"}, "notes_on_the_results": {"notes": ["As cut, the slab has an electric field inside, from a polar cut or from charge that passes between its sides, and it wasn't relaxed. Another termination of this face needn't have one. Such a field tilts a slab's levels, and makes its energy depend on its thickness. So its figures are unreliable, and none is given as a value.", "The remaining notes are on the crystal's structure and ground state.", "r²SCAN binds monovalent Cu in halides too weakly against divalent Cu and the metal, by 0.3 to 0.5 eV for each Cu atom in our tests against measurement. So it makes the real CuCl, CuBr and CuI unstable, and halides with less Cu too stable. Tm's empty 4f level may really lie below the conduction band, and narrow the gap."], "on_the_method": {"known_error": "None applies, since it gives no value."}}, "run_times": {"this_property": ["The learned potential PET-OMat, first guess at the structure, which DFT may not use (44 atoms): 10 s on 4 vCPUs (AMD EPYC).", "The learned potential PET-OMat, screening and relaxations of candidate slabs, 6 runs: from 11 s (at most 128 atoms) to 10 min (at most 200 atoms, 6 faces) on 16 vCPUs, summing to 24 min.", "Our DFT code, r²SCAN+rVV10 relaxation in a fixed cell, 6 runs (cell with vacuum): from 71 s (88 atoms, 4 k-points, 7 steps) to 7.5 min (176 atoms, 2 k-points, 8 steps) on 16 vCPUs, summing to 21 min.", "Our DFT code, r²SCAN+rVV10 single point, 25 runs: from 18 s (44 atoms, 16 k-points) to 16 min (132 atoms, 20 k-points, cell with vacuum) on 16 vCPUs, summing to 83 min.", "Our DFT code, r²SCAN+rVV10 single point with band energies, 5 runs: from 8 s (44 atoms, 3×3×3 k-mesh, bands at 1 k-point) to 9.5 min (176 atoms, 2 k-points, bands at 10 k-points, cell with vacuum) on 16 vCPUs, summing to 15 min.", "Our DFT code, HSE06 single point with band energies (44 atoms, 4 k-points, bands at 1 k-point): 3.9 min on 32 vCPUs (Intel Xeon).", "Our DFT code, HSE06 single point (44 atoms, 4 k-points, cell with vacuum): 38 min on 16 vCPUs (AMD EPYC).", "Together these used 50 vCPU-hours.", "These runs were for 7 cuts of its faces together."]}}